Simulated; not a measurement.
{"film": "amorphous GeS₂", "guest": "Al", "method": "Plane-wave PAW DFT in our DFT code, at Γ, in fixed periodic cells with one added atom of the guest. Many starts were proposed by a learned potential, and r²SCAN found every structure here, with a cutoff of 330 eV, coarse grids and a held total spin. Energies are single points at those structures, with a free spin and the program's search for lower electronic states, in r²SCAN, r²SCAN+rVV10 and PBEsol at 570 eV, and in HSE06 and DD-PBE0 at 510 eV. (The cutoffs are smooth, and the program's warnings quote their upper ends, 10% higher.) Another method may prefer another site, spin or path than r²SCAN's. DD-PBE0 is PBE0 with 1/ε∞ of exact exchange, here 0.23. A full shell with a wide gap was tested for a magnetic state only in r²SCAN. There is no spin–orbit coupling, and no thermal or zero-point term. A cell's highest filled and lowest empty Kohn–Sham levels are given where they lie at the guest, shifted for its images, which can put them outside the gap.", "cells": "The film is modelled by 6 periodic cells, with no surface, which were chosen from 10 for a low energy and a wide gap. First a learned NEP potential quenched them from the melt at a median rate of about 0.5 K/ps under 0.3 GPa, and the learned PET-MAD-S 1.6 annealed those. r²SCAN, in an earlier build of our DFT code, then aged each by keeping whichever of over 100 local disturbances lowered it, and r²SCAN+rVV10 relaxed it to zero stress. This record uses 2 of them. ", "check_against_measurements": "We found no measured energy of solution or charge level to check these against. In As₂Se₃, cells with Cu, Ag or Au are stablest at −1 at mid-gap, while tracers of all three drift as about +1 in the real glass. In HSE06, +1 lies under 0.1 eV higher (4% of the gap or less). The guest's Bader charge is nearly the same at both, so the glass holds the two further electrons. Ten ions' bonds in silica, two silicate glasses and As₂Se₃ were a mean of 3.7% from those in X-ray absorption, and mostly too long, which missed our mark of 3%. The measured ions have compensating charges nearby, which these lack, and six are in a glass of another composition.", "known_errors": "Cells scatter by a median 0.14 eV, and in 10 trials another seed's first search moved the stablest energy by a mean of 0.15 eV (each about 6% of a typical one), and at worst by 0.65 eV. In cells four times as large, 9 energies at charge +1 moved by a mean of 0.02 eV (about 1%), 16 at +2 by 0.10 eV (2%), and 10 at higher charges by 0.25 eV (5%), and at worst by 0.53 eV. About a tenth of charged sites have a potential that is centred away from the guest, and can be further off. VASP's r²SCAN, at the same structures, differed from 21 energies of solution by a mean of 0.04 eV (1.5%). A search twice as hard found a site over 0.1 eV lower for 16 of 81 charges, and ended that much higher for 3. Real films have rarer and deeper sites, and other defects, than a few small cells do, and their density may differ.", "film_alone": {"atoms_in_a_cell": {"Ge": 34, "S": 68}, "density_g_per_cm3": 2.77, "r²SCAN_permittivity_at_Γ_as_a_median_of_three_cells": {"static": 6.29, "optical": 4.33}, "flaws_summed_over_these_cells": {"Ge with 2 bonds": 3, "Ge with 3 bonds": 2}}, "definitions": "An energy of solution is that of moving one atom from its own crystal (fcc Al, relaxed in each semilocal method on a dense mesh), or from the vacuum, to the lowest site found in a cell. Any electrons go to or from the middle of that method's gap. A real contact sets another Fermi level, and each eV higher adds the charge × 1 eV, so a negative energy needn't mean that the metal dissolves. A charge is the whole cell's, and needn't be the guest's oxidation state. Its images are corrected by Kumagai and Oba's scheme. Charges from 0 to +3 were tried. A learned potential relaxed over 100 starts in a cell, in its voids and its bonds, and at each charge r²SCAN relaxed the lowest few and some others. The guest replaces no atom, so a slow reaction with the film could end lower. A charge has values only if r²SCAN leaves no loose electron, hole or spin in the film in at least half of the cells, though the film's own bonds may take up or give a pair of electrons. A level under 0 or over the gap lies in a band. Two of the film's atoms count as bonded up to 0.33 Å over their covalent radii's sum, unless both are Si, Ge, B or P and they share two or more N, O or C neighbours. A bond is listed as broken or made only if their distance also changes by over 0.5 Å, and a metal's contacts with metals, Si or Ge aren't listed.", "stablest_charge_at_mid-gap": {"r²SCAN": "+1", "r²SCAN+rVV10": "+1", "PBEsol": "+1", "HSE06": "+1", "DD-PBE0": "+1"}, "its_mean_energy_of_solution_eV": {"from_its_crystal": {"r²SCAN": -2.35, "r²SCAN+rVV10": -2.4, "PBEsol": -2.1}, "from_the_free_atom": {"r²SCAN": -5.93, "r²SCAN+rVV10": -6.13, "PBEsol": -5.91, "HSE06": -5.76, "DD-PBE0": -5.73}}, "references'_moments_μB": {"the_free_atom": 1.0}, "methods_agree_on": {"the_stablest_charge": true, "the_sign_from_its_crystal": true, "the_sign_from_the_free_atom": true}, "by_charge": {"+1": {"mean_from_its_crystal_eV": {"r²SCAN": -2.35, "r²SCAN+rVV10": -2.4, "PBEsol": -2.1}, "mean_from_the_free_atom_eV": {"r²SCAN": -5.93, "r²SCAN+rVV10": -6.13, "PBEsol": -5.91, "HSE06": -5.76, "DD-PBE0": -5.73}, "r²SCAN_lowest_sites": {"cell 1": {"from_its_crystal_eV": -2.8, "charge_correction_in_that_eV": 0.22, "film's_bonds_changed": {"broken": {"Ge–S": 4, "S–S": 2}, "made": {"Ge–S": 6, "Ge–Ge": 1}}, "neighbours_Å": "S 2.21, S 2.24, S 2.24, S 2.58", "guest's_Bader_charge_e": 2.33, "cell's_moment_μB": 0, "atoms_within_3.6_Å_of_the_guest_xyz": "S -0.66 1.17 1.75; S 1.98 0.25 -1.01; S -0.19 -2.17 0.55; S -2.17 -0.37 -1.34; Ge -1.15 -2.38 -1.39; Ge 0.01 3.08 0.96; S -0.19 3.04 -1.29; Ge 1.76 2.20 -1.96"}, "cell 2": {"from_its_crystal_eV": -1.89, "charge_correction_in_that_eV": 0.2, "film's_bonds_changed": {"broken": {"Ge–S": 5, "S–S": 1}, "made": {"Ge–S": 6}}, "neighbours_Å": "S 2.20, S 2.22, S 2.31, S 2.35", "guest's_Bader_charge_e": 2.36, "cell's_moment_μB": 0, "atoms_within_3.6_Å_of_the_guest_xyz": "S 1.96 -0.89 0.42; S -1.38 -0.18 1.73; S 0.02 2.31 -0.11; S -0.75 -0.47 -2.18; Ge -1.79 1.92 1.27; Ge -0.43 2.04 -2.54; Ge 1.67 -2.98 -0.16"}}}, "+3": {"mean_from_its_crystal_eV": {"r²SCAN": 0.61, "r²SCAN+rVV10": 0.53, "PBEsol": 0.4}, "mean_from_the_free_atom_eV": {"r²SCAN": -2.98, "r²SCAN+rVV10": -3.21, "PBEsol": -3.41, "HSE06": -2.75, "DD-PBE0": -2.71}, "r²SCAN_lowest_sites": {"cell 1": {"from_its_crystal_eV": 0.8, "charge_correction_in_that_eV": 1.48, "film's_bonds_changed": {"broken": {"Ge–S": 4, "S–S": 2}, "made": {"Ge–S": 6, "Ge–Ge": 1, "S–S": 1}}, "neighbours_Å": "S 2.20, S 2.24, S 2.28, S 2.52", "guest's_Bader_charge_e": 2.34, "cell's_moment_μB": 0, "atoms_within_3.6_Å_of_the_guest_xyz": "S -0.60 1.08 1.82; S 1.81 0.13 -1.31; S -0.04 -2.20 0.58; S -2.13 -0.41 -1.27; Ge -1.24 -2.46 -1.17; Ge 0.01 3.05 1.10; S -0.23 3.04 -1.14; Ge 1.71 2.25 -1.91"}, "cell 2": {"from_its_crystal_eV": 0.42, "charge_correction_in_that_eV": 1.52, "film's_bonds_changed": {"broken": {"Ge–S": 5, "S–S": 1}, "made": {"Ge–S": 6, "S–S": 1}}, "neighbours_Å": "S 2.20, S 2.22, S 2.31, S 2.36", "guest's_Bader_charge_e": 2.36, "cell's_moment_μB": 0, "atoms_within_3.6_Å_of_the_guest_xyz": "S 2.00 -0.86 0.35; S -1.40 -0.19 1.71; S 0.08 2.31 -0.09; S -0.80 -0.48 -2.17; Ge -1.72 1.95 1.30; Ge -0.41 2.04 -2.54; Ge 1.74 -2.94 -0.22"}}}}, "charges_with_no_value": {"0": "In r²SCAN much of the spin lies in the film, away from the guest, in most or all of the cells.", "+2": "In r²SCAN a hole lies in the film, or in a new bond between its anions, in most or all of the cells."}, "doubts": ["Some of these results are doubtful; see the notes after them."], "notes_on_the_results": {"doubts": ["The search found the cell lower at mid-gap at charge 0, which has no value.", "At charge +1 in cell 1, the guest binds to or undoes a flaw of the cell's own (Ge with 2 bonds), which may hold some of the charge, and may be rarer in a real film.", "At charge +1 in cell 2, the guest binds to or undoes a flaw of the cell's own (Ge with 3 bonds), which may hold some of the charge, and may be rarer in a real film.", "At charge +3 in cell 1, in r²SCAN, r²SCAN+rVV10 and PBEsol, a hole lies in the film, or in a new bond between its anions.", "At charge +3 in cell 1, the guest binds to or undoes a flaw of the cell's own (Ge with 2 bonds), which may hold some of the charge, and may be rarer in a real film.", "At charge +3 in cell 2, the guest binds to or undoes a flaw of the cell's own (Ge with 3 bonds), which may hold some of the charge, and may be rarer in a real film."]}, "run_times": ["the guest's starting places, by geometry alone, 2 runs: 19 to 32 s each on 4 vCPUs (Intel Xeon).", "relaxations with a learned potential, and not DFT, 16 runs (103 atoms): 5 to 21 s each on one shared H100.", "relaxations at each charge, in r²SCAN at the searches' cutoff, in our DFT code, 2 runs (103 atoms): 61 to 69 s each on one H100.", "relaxations at each charge, in r²SCAN at the searches' cutoff, in our DFT code, 2 runs (103 atoms): 245 to 847 s each on 4 vCPUs (AMD EPYC 9755).", "single points in r²SCAN, then r²SCAN+rVV10, then PBEsol, with the search for lower states, in our DFT code, 8 runs (102 to 103 atoms): 80 to 699 s each on 8 vCPUs (AMD EPYC, Intel Xeon 6975P-C).", "single points in HSE06, then DD-PBE0, with the search for lower states, in our DFT code, 2 runs (102 atoms): 15 to 22 s each on one H200.", "single points in HSE06, then DD-PBE0, with the search for lower states, in our DFT code, 6 runs (103 atoms): 19 to 37 s each on one H100.", "relaxations of the film with the guest taken out, in r²SCAN at the searches' cutoff, in our DFT code, 2 runs (102 atoms): 355 to 623 s each on 4 vCPUs (AMD EPYC).", "single points in r²SCAN, with the search for lower states, in our DFT code, 2 runs (102 atoms): 324 to 354 s each on 8 vCPUs (Intel Xeon 6975P-C).", "the free atom in r²SCAN, in our DFT code (1 atoms): 227 s on 8 vCPUs (AMD EPYC).", "the free atom in r²SCAN+rVV10, in our DFT code (1 atoms): 298 s on 8 vCPUs (AMD EPYC).", "the free atom in PBEsol, in our DFT code (1 atoms): 52 s on 8 vCPUs (AMD EPYC).", "the free atom in HSE06, in our DFT code (1 atoms): 107 s on 8 vCPUs (AMD EPYC).", "the free atom in DD-PBE0, in our DFT code (1 atoms): 117 s on 8 vCPUs (AMD EPYC).", "the guest's own crystal, relaxed in r²SCAN, in our DFT code (1 atoms): 9 s on 8 vCPUs (AMD EPYC).", "the guest's own crystal, relaxed in r²SCAN+rVV10, in our DFT code (1 atoms): 8 s on 8 vCPUs (AMD EPYC).", "the guest's own crystal, relaxed in PBEsol, in our DFT code (1 atoms): 6 s on 8 vCPUs (AMD EPYC)."]}